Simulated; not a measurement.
{"material": "amorphous In₆Se₉₄", "nominal_atomic_percent": {"In": 6.0, "Se": 94.0}, "how_its_cells_were_made": "A learned potential (a NEP) cooled 6 melts of about 100 atoms (starting temperature 1200 K) at 0.7 K/ps, under 0.3 GPa, and another, PET-MAD, annealed them. VASP, in r²SCAN+rVV10 without spin, then relaxed each glass's atoms and volume at 0 K. The melts were cooled under a load, which was chosen to bring six trial glasses near their measured densities. So fast a quench leaves more disorder than a real glass has, and the composition may really crystallise or unmix.", "cell": "Number 4 of 6. One cell's values scatter about the glass's.", "atoms_in_the_cell": {"In": 6, "Se": 94}, "structure": {"method": "A learned potential's quench, last relaxed in r²SCAN+rVV10 by our DFT code.", "cubic_cell_side_angstrom": 14.517, "positions_angstrom": {"In": [[13.93, 8.56, 10.53], [13.87, 11.45, 7.78], [13.69, 12.78, 10.96], [10.46, 11.51, 10.16], [5.13, 5.5, 2.53], [13.69, 4.77, 11.2]], "Se": [[11.05, 13.45, 13.6], [6.91, 4.74, 0.68], [9.51, 3.0, 13.06], [1.02, 0.31, 8.65], [11.38, 4.62, 8.12], [3.16, 5.39, 11.46], [5.49, 3.06, 9.64], [8.18, 6.98, 13.52], [11.86, 11.5, 12.52], [13.82, 5.13, 0.63], [0.46, 14.51, 12.27], [9.13, 4.98, 3.37], [5.26, 3.23, 7.29], [4.21, 9.48, 13.17], [5.25, 13.94, 7.32], [11.38, 5.79, 12.01], [5.0, 13.76, 3.75], [0.69, 10.79, 10.04], [0.86, 0.31, 3.22], [5.8, 3.75, 13.37], [1.79, 3.91, 7.23], [11.3, 4.06, 3.63], [3.98, 0.35, 5.52], [3.48, 4.13, 13.51], [3.59, 6.74, 0.77], [13.37, 12.02, 4.49], [1.7, 12.7, 2.45], [10.39, 0.78, 2.39], [0.9, 13.35, 6.88], [11.14, 7.32, 0.92], [3.77, 3.73, 3.79], [11.59, 2.71, 1.75], [7.22, 0.02, 3.72], [11.78, 7.4, 3.16], [3.69, 1.77, 10.38], [4.76, 8.83, 4.25], [4.53, 14.1, 10.79], [7.33, 13.18, 0.04], [7.12, 5.8, 10.79], [8.2, 6.34, 7.13], [10.52, 6.44, 6.88], [3.89, 5.09, 6.98], [6.3, 11.51, 1.42], [3.93, 13.87, 13.03], [5.11, 8.53, 0.57], [8.03, 10.62, 2.69], [3.52, 10.87, 8.44], [14.23, 7.62, 12.9], [2.06, 7.78, 6.86], [7.56, 3.52, 4.27], [3.83, 8.58, 8.11], [2.48, 11.58, 4.29], [7.84, 7.39, 9.22], [0.93, 5.24, 2.28], [2.69, 7.87, 4.43], [12.8, 13.91, 0.69], [6.73, 10.78, 10.75], [10.46, 2.82, 6.97], [1.5, 1.69, 1.46], [9.83, 4.3, 11.06], [12.08, 13.2, 8.95], [12.96, 2.38, 10.26], [8.24, 1.22, 12.31], [0.45, 10.36, 5.0], [9.4, 8.58, 12.24], [8.79, 7.69, 1.16], [0.18, 4.92, 5.88], [11.76, 0.14, 4.21], [12.13, 11.12, 2.71], [0.23, 6.37, 9.45], [10.22, 14.27, 5.91], [8.22, 10.6, 12.54], [0.13, 3.64, 3.91], [10.93, 9.46, 3.86], [13.9, 2.0, 8.16], [0.17, 13.07, 14.12], [8.45, 0.21, 8.83], [9.76, 0.13, 10.81], [7.09, 2.03, 2.46], [1.41, 9.52, 1.06], [5.61, 0.22, 14.45], [4.91, 6.86, 11.38], [9.82, 11.93, 5.89], [13.82, 9.17, 0.12], [8.44, 2.46, 8.17], [3.74, 2.25, 1.94], [7.74, 11.39, 4.98], [2.67, 10.97, 14.2], [8.19, 11.34, 8.93], [11.48, 9.03, 9.55], [0.18, 3.7, 13.44], [5.23, 11.66, 6.93], [6.33, 7.04, 4.23], [12.19, 9.51, 7.33]]}}, "density": {"method": "The volume that VASP's r²SCAN+rVV10 gave after the learned potential's quench.", "known_error": "It was about 4% under the measured density in 32 chalcogenide glasses and films.", "g_per_cm3": 4.4}, "thermal_conductivity": {"method": "Calculated by the harmonic theory of Allen and Feldman, in r²SCAN+rVV10 without spin, by our plane-wave PAW DFT code. That relaxed the cell's atoms again at its volume, to 0.003 eV/Å, and found its force constants by perturbation theory, at 300 eV and Γ. They were interpolated to 4×4×4 wavevectors. The long-ranged forces of the Born charges are left out in this cell, where the filled and empty levels at that k-point, which may be a defect's, lie within 0.5 eV, and the levels there are smeared by 0.05 eV. A mode's diffusivity sums its couplings to the others by the heat flux, and we gave that sum's delta function a Gaussian's standard deviation of 0.32 meV, which is four spacings of the lower half of the modes. The modes have Bose–Einstein statistics, and the structure is frozen at every temperature. Anharmonicity, the long free paths of sound waves, any electrons' heat and a film's interfaces are left out.", "known_error": "It usually reads low, and it failed its check on changes. For about 35 chalcogenide glasses and films at room temperature, it gave a median of about 0.75 of the measured value, and 0.6 to 1.15 for eight in ten. Most bulk selenides read about 0.7, as did Ge₂Sb₂Te₅, the best-measured film, while one laboratory's films and two Te-rich glasses mostly read high. It followed the changes among bulk Ge–Ga–Se glasses, but among like tellurides it did worse than assuming none. Other temperatures are unchecked, and many such glasses soften or crystallise below 600 K.", "cautions": ["Some of these results are doubtful; see the notes after them."], "at_300_k_w_per_m_k": 0.134, "along_x_y_and_z_at_300_k_w_per_m_k": [0.123, 0.146, 0.133], "by_temperature_w_per_m_k": {"100 K": 0.126, "150 K": 0.131, "200 K": 0.132, "250 K": 0.133, "300 K": 0.134, "400 K": 0.135, "500 K": 0.135, "600 K": 0.135}, "notes_on_the_results": {"cautions": ["In this cell, some interpolated modes away from Γ are imaginary, and are left out."]}}, "run_times": ["r²SCAN+rVV10 relaxation, perturbation theory and Allen–Feldman sums in our DFT code (100 atoms): 975 s on 16 vCPUs (AMD EPYC)."]}